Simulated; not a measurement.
{"formula": "Ti6PtSb2", "space_group": "P-62m", "property": "orbital make-up of the electronic states", "method": {"name": "r²SCAN, with Löwdin's projections of the states", "program": "our DFT code", "known_error": "In our tests on 61 crystals, our DFT code and VASP agreed within 0.05 eV on a centre and 1 point on a share nine times in ten, but another choice of orbitals often changes a share by 10 to 60% of itself, and typically moves a centre by 0.1 eV, or by 0.3 for an early metal's d and 0.7 for a metal's p."}, "notes": ["Our DFT code projects the states on free atoms' orbitals, made orthogonal by Löwdin's method, and our own script averages over energy, so counts and shares are approximate.", "A shell's centre is the mean energy of the middle 80% of its filled states, over all its element's atoms, and its marks are the means around their 10% and 90% points. Its count includes its share of the bonds, so a formally empty shell has one too.", "Energies are from the Fermi level, and states are counted down to −12 eV, or −17 for Ti 3d, Sb 5s and Sb 5p. A shell may have gaps between its marks, so its centre is a mean and needn't be a level. Weight in a distant band can pull a mark far out, and the centre too.", "Densities of states are of both spins, and are converged to about 5%, except beside narrow peaks and in dips. Those at the Fermi level are averaged over about 0.1 eV, so beside a steep edge they take in its tail.", "The rest of the states lies in shells that aren't named, such as most elements' outer s, or in no orbital, as between the atoms. Most metals' empty p shells aren't projected on, so their neighbours' counts and shares take in part of that weight.", "These states are calculated without spin–orbit coupling, which would split Pt 5d and Sb 5p."], "values": {"filled_shells": {"Ti 3d": {"electrons_per_atom": 3.0, "centre_eV": -1.53, "lower_mark_eV": -4.6, "upper_mark_eV": -0.3}, "Pt 5d": {"electrons_per_atom": 8.7, "centre_eV": -4.55, "lower_mark_eV": -5.2, "upper_mark_eV": -3.5}, "Sb 5s": {"electrons_per_atom": 1.5, "centre_eV": -10.49, "lower_mark_eV": -11.4, "upper_mark_eV": -7.5}, "Sb 5p": {"electrons_per_atom": 3.8, "centre_eV": -3.9, "lower_mark_eV": -5.6, "upper_mark_eV": -1.8}}, "states_at_the_fermi_level_per_eV_per_atom": 0.77, "mean_states_per_eV_per_atom_in_ranges_from_the_fermi_level": {"−1.5 to 0 eV": 1.08, "−0.3 to 0 eV": 0.75, "0 to 0.3 eV": 0.76, "0 to 1.5 eV": 1.05}, "shares_at_the_fermi_level_percent": {"Ti 3d": 90, "Pt 5d": 2, "Sb 5p": 1, "the rest": 6}, "states_at_the_fermi_level_per_eV_per_atom_of_its_element": {"Ti 3d": 1.03, "Pt 5d": 0.17, "Sb 5s": 0.004, "Sb 5p": 0.044}}, "structure": {"cell": {"a": 7.347, "c": 3.481}, "sites": [["Ti", "3f", 0.4012, 0, 0], ["Ti", "3g", 0.7472, 0, 0.5], ["Pt", "1a", 0, 0, 0], ["Sb", "2d", "1/3", "2/3", 0.5]], "relaxed_in": "r²SCAN", "starting_structure": "a calculated one from the Alexandria database"}, "ground_state": {"method": "r²SCAN", "program": "our DFT code", "energy_above_hull_meV_per_atom": 29, "magnetic_order": "none"}, "notes_on_the_results": {"notes": ["Within 1.5 eV of the Fermi level the density of states, per eV and atom and averaged over about 0.1 eV, is highest (1.70) at +1.25 eV. Within 1.5 eV of the Fermi level it is lowest (0.61) at +0.50 eV."]}, "run_times": {"this_property": ["Our DFT code, r²SCAN single point with density of states (9 atoms, 360 k-points, 2,299-point k-mesh for the density of states): 21 s on 16 vCPUs (AMD EPYC)."]}}